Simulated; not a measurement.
{"formula": "Ni3Sn", "space_group": "Pm-3m", "property": "electron–phonon coupling and superconductivity", "method": {"name": "Harmonic phonons and their coupling to the electrons by linear response in PBEsol, with spin–orbit coupling, and then the isotropic Eliashberg equations, with an assumed μ* of 0.13, the conventional value (arXiv:cond-mat/9604124), which we take at the phonons' root mean square energy", "program": "dft", "known_error": "In our tests on 11 heavy superconductors it gave 0.4 to 3.4 times the measured transition temperatures, and typically 0.8 times."}, "notes": ["The mesh of phonons stands for a supercell 13 Å wide. The electrons' smearing of 0.4 eV, with which the phonons were calculated, can hide a weak charge-density wave. For the sums over the Fermi surface, the phonons and their coupling were interpolated onto a much denser mesh.", "A transition temperature of zero means that none was found down to 0.1 K.", "It's in PBEsol since we don't run r²SCAN's linear response with spin–orbit coupling."], "caution": "Some of these results are doubtful; see the notes after them.", "values": {"electron_phonon_coupling_lambda": 0.11, "lambda_by_the_element_that_moves": {"Ni": 0.08, "Sn": 0.03}, "three_lowest_branches_share_of_lambda_percent": 50, "most_strongly_coupled_share_of_the_zone_that_gives_half_of_lambda_percent": 19, "superconducting_temperature_K": 0.0, "superconducting_temperature_at_other_mu_star_K": {"0.10": 0, "0.16": 0}, "superconducting_temperature_anisotropic_K": 0.0, "sommerfeld_coefficient_with_phonon_enhancement_mJ_per_K2_per_mol_of_formula_units": 8.1, "states_of_both_spins_at_fermi_level_per_eV_per_atom": 0.78, "plasma_energy_eV": 1.7, "root_mean_square_fermi_speed_1e6_m_per_s": 0.13, "coupling_weighted_logarithmic_mean_phonon_energy_meV": 15, "coupling_weighted_root_mean_square_phonon_energy_meV": 18, "lambda_times_mean_square_phonon_energy_meV2": 34, "phonon_energy_below_which_half_of_lambda_lies_meV": 17, "highest_phonon_energy_meV": 34}, "measured": ["Measured on Ni3Sn (P63/mmc): Sommerfeld coefficient 2.25 mJ/(K² mol of atoms) (from the heat capacity, on a polycrystal)."], "structure": {"cell": {"a": 3.688}, "sites": [["Ni", "3c", 0, 0.5, 0.5], ["Sn", "1a", 0, 0, 0]], "relaxed_in": "r²SCAN", "starting_structure": "a measured one from the Crystallography Open Database"}, "ground_state": {"method": "r²SCAN", "program": "dft", "energy_above_hull_meV_per_atom": 6, "magnetic_order": "none"}, "notes_on_the_results": {"notes": ["The values aren't for the structure given, but for the one to which it relaxes again in PBEsol without spin–orbit coupling, where its volume is 0.9% smaller.", "With an eighth of the points on the mesh for the Fermi surface, λ comes out within 1%. The density of states on the mesh for the Fermi surface is 5% above the converged one, so λ is probably about as much too high. The figure that is given for the states at the Fermi level is the converged one, and not the mesh's. The phonons' own mesh wasn't refined."]}, "run_times": {"this_property": ["PBEsol single point (4 atoms, 256 k-points): 4 s on 4 vCPUs (AMD EPYC).", "PBEsol relaxation, 2 runs (4 atoms): 6 s (686 k-points, 5 steps) and 13 s (4,394 k-points, 4 steps) on 4 vCPUs (AMD EPYC).", "PBEsol+SOC DFPT electron–phonon coupling with its ground state, Boltzmann resistivity and Eliashberg equations (4 atoms, 864 k-points, 32-point q-mesh, 16,384-point fine k- and q-mesh): 21 min on 60 vCPUs (Intel Xeon).", "Together these used 21 vCPU-hours."]}}